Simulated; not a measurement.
{"formula": "C6H6N4O", "space_group": "P2_1/c", "property": "orbital make-up of the electronic states", "method": {"name": "r²SCAN+rVV10, with Löwdin's projections of the states", "program": "our DFT code", "known_error": "In our tests on 61 crystals, our DFT code and VASP agreed within 0.05 eV on a centre and 1 point on a share nine times in ten, but another choice of orbitals often changes a share by 10 to 60% of itself, and typically moves a centre by 0.1 eV, or by 0.3 for an early metal's d and 0.7 for a metal's p."}, "notes": ["Our DFT code projects the states on free atoms' orbitals, made orthogonal by Löwdin's method, and our own script averages over energy, so counts and shares are approximate.", "A shell's centre is the mean energy of the middle 80% of its filled states, over all its element's atoms, and its marks are the means around their 10% and 90% points. Its count includes its share of the bonds, so a formally empty shell has one too.", "Energies are from the valence-band top, and states are counted down to −12 eV. A shell may have gaps between its marks, so its centre is a mean and needn't be a level. Weight in a distant band can pull a mark far out, and the centre too.", "The shares of the highest filled and the lowest empty state are means over any states that are degenerate with them. Those within 0.3 eV can differ, since a flatter band nearby can outweigh that state.", "The rest of the states lies in shells that aren't named, such as most elements' outer s, or in no orbital, as between the atoms.", "The remaining notes are on the crystal's structure and ground state.", "In a crystal of molecules, the gap in r²SCAN+rVV10 was typically 35 to 45% narrower than by G₀W₀ in our tests."], "caution": "Some of these results are doubtful; see the notes after them.", "structure": {"cell": {"a": 4.628, "b": 17.034, "c": 8.613, "beta": 90.99}, "sites": [["C", "4e", 0.0144, 0.1981, 0.2633], ["C", "4e", 0.1584, 0.1466, 0.878], ["C", "4e", 0.24, 0.2129, 0.3713], ["C", "4e", 0.2922, 0.0689, 0.9152], ["C", "4e", 0.297, 0.0735, 0.3994], ["C", "4e", 0.3753, 0.151, 0.4454], ["H", "4e", 0.2096, 0.025, 0.8339], ["H", "4e", 0.2232, 0.0525, 0.0317], ["H", "4e", 0.3282, 0.61, 0.8932], ["H", "4e", 0.3598, 0.7111, 0.9011], ["H", "4e", 0.527, 0.071, 0.9139], ["H", "4e", 0.453, 0.7004, 0.5798], ["O", "4e", 0.0942, 0.6542, 0.666], ["N", "4e", 0.1708, 0.6821, 0.324], ["N", "4e", 0.2383, 0.0101, 0.3633], ["N", "4e", 0.3319, 0.2103, 0.9007], ["N", "4e", 0.4134, 0.658, 0.9462]], "relaxed_in": "r²SCAN+rVV10", "starting_structure": "a measured one from the Crystallography Open Database"}, "values": {"filled_shells": {"C 2p": {"electrons_per_atom": 2.4, "centre_eV": -5.9, "lower_mark_eV": -10.0, "upper_mark_eV": -2.9}, "H 1s": {"electrons_per_atom": 0.5, "centre_eV": -6.79, "lower_mark_eV": -10.1, "upper_mark_eV": -4.3}, "O 2p": {"electrons_per_atom": 4.7, "centre_eV": -3.92, "lower_mark_eV": -7.6, "upper_mark_eV": -1.5}, "N 2p": {"electrons_per_atom": 3.7, "centre_eV": -5.32, "lower_mark_eV": -9.8, "upper_mark_eV": -2.0}}, "shares_within_0.3_eV_of_the_valence_band_top_percent": {"N 2p": 56, "C 2p": 36, "O 2p": 6, "H 1s": 1, "the rest": 2}, "shares_within_0.3_eV_of_the_conduction_band_bottom_percent": {"C 2p": 52, "N 2p": 40, "O 2p": 3, "H 1s": 1, "the rest": 4}, "shares_of_the_highest_filled_state_percent": {"N 2p": 57, "C 2p": 36, "O 2p": 5, "H 1s": 1, "the rest": 2}, "shares_of_the_lowest_empty_state_percent": {"C 2p": 54, "N 2p": 39, "O 2p": 1, "H 1s": 1, "the rest": 4}}, "ground_state": {"method": "r²SCAN+rVV10", "program": "our DFT code", "energy_above_hull_meV_per_atom": 262, "magnetic_order": "none"}, "notes_on_the_results": {"notes": ["What a shell has below the lowest energy that is counted, as in the 2s bands of N, O and F, is left out, so its count can be short. That limit may run through a band here, so the marks and centres of C 2p and H 1s may depend on it.", "The remaining notes are on the crystal's structure and ground state.", "Its volume ends 7% smaller than in the measured structure from which it began. The calculation leaves out thermal and zero-point expansion."]}, "run_times": {"this_property": ["Our DFT code, r²SCAN+rVV10 single point with density of states (68 atoms, 54 k-points, 336-point k-mesh for the density of states): 1.7 min on 16 vCPUs (AMD EPYC)."]}}